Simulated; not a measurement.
{"fragment": "CHOH", "formula": "CH2O", "covered_by": "acac*, 5 in the cell, or 3.1 a nm²", "abbreviations": {"acac": "acetylacetonate, C5H7O2"}, "face": "Ir(111)", "about": "Part of a network of reactions for the thermal atomic layer deposition of Ir on itself. The slab was cut from the crystal at rev-vdW-DF2's lattice (a = 3.859 Å), and is 11.1 Å thick, with its lowest 67% of atoms held. In rev-vdW-DF2's tests of this slab with Cl, CO and an adatom, a finer k-mesh than the energies' moved an energy of adsorption by up to 0.02 eV (1.0%), a wider cell (where the site was the same) by 0.05 eV (2.3%), and more held layers by 0.06 eV (2.9%), where the percentages are of those energies' mean size.", "method": "Plane-wave PAW DFT in our DFT code. rev-vdW-DF2 made the structures and vibrations, from starts that learned potentials proposed, and r²SCAN+rVV10, optB88-vdW and RPBE are single points on those structures. optB88-vdW is close kin to rev-vdW-DF2, so their agreement shows little. RPBE has no dispersion, so it binds large fragments too weakly, to the slab and to each other. A star marks what is adsorbed. Energies are electronic, with no zero-point energy unless they say so. PET-MAD ran with D3 dispersion. The slab is Ir150, with its lowest 100 atoms held, in a cell of 1.61 nm² by 30 Å, with a dipole correction. Its k-mesh is 2×2 shifted for structures and 3×3 shifted for energies, which are extrapolated from a Gaussian smearing of 0.2 eV. Each energy had a search for lower electronic states. rev-vdW-DF2's also tested for a magnet, and the other methods have spin only where it found one. In a bond or a structure the slab's atoms are marked (s) and the layer's (l), and z is from the slab's highest atom under the layer alone. Atoms count as bonded within 1.22 times the sum of their covalent radii plus 0.1 Å, and hollows of different stacking aren't told apart. Wavenumbers are with the slab held still, so by the reduced mass the stretch of a bond to one of its atoms is too low, by up to about half where that atom is much the lighter. The layer is held still too, so the stretch of a heavy atom's bond to one of its light atoms can be several times too low. The layer's copies are spectators, and whatever the equation names is added to them. Every structure has that same count, which stay whole on the slab but are arranged anew, and its energy is taken against the layer alone, as its own search arranged it, which needn't be the lowest way. What is added can squeeze the spectators into the rest of a small cell, which can cost more than on a wide face at this coverage. Only a metal atom that is added, bare or in a complex, may bond to spectators, and not if one of its ligands is their like. Any other bond to one counts as another species, and so as another step. Whether such a layer would form, or last at a process's temperature, isn't tested here.", "the_layer_alone_in_rev-vdW-DF2": {"copies_by_their_bonds": {"C to 1 Ir; O to 1 Ir (×2)": 3, "C to 1 Ir (×2); O to 1 Ir (×2)": 2}}, "known_errors": ["Against 9 binding energies of H, O and small molecules on Ru, Rh and Ir, derived from measurements, the mean absolute error was 0.33 eV (29% of the mean size) in rev-vdW-DF2, 0.49 (43%) in r²SCAN+rVV10, 0.33 (29%) in optB88-vdW and 0.29 (25%) in RPBE. In rev-vdW-DF2, all of them were too strong. RPBE's error is mostly that of NH₃ and two alkanes, which it binds too weakly or not at all. In rev-vdW-DF2, 7 differences between them of over 0.2 eV (0.61 on average) were 25% off, and 100% had the right sign. So rev-vdW-DF2 missed our pass mark (0.2 eV and 25%, with differences under 50% off and 85% right in sign). Trends between faces are barely tested. No measured case had a halogen, a precursor or a large ligand, or was on Mo or a compound.", "That check is of clean faces. Among spectators only two values were checked, water's binding among O on Ru and CO's barrier to burning among O on Rh (with 0.44 of a layer, against the measured 0.5), and the mean absolute error was 0.18 eV (20% of the mean size) in rev-vdW-DF2, 0.33 (37%) in r²SCAN+rVV10, 0.18 (21%) in optB88-vdW and 0.27 (30%) in RPBE. These are too few for a pass.", "A lower arrangement may exist. A fragment that is no step's reactant has seldom had such a start.", "Of 161 random states and tops on covered faces, a search twice as long from another seed found one lower by over 0.1 eV for 29 (18%), by 1.12 eV at most, and only a higher one for 25. It found one for 1 of the 2 that had none.", "In 14 random cases with no spin in the narrower cells, VASP's r²SCAN+rVV10 gave the saddles' heights over their two ends within 0.008 eV of this program's on average (1.0% of their mean size), and 0.04 eV at worst."], "search": "The learned potential PET-MAD relaxed 73 starts, and then 32 changes to the lowest. Some were set aside, as it bonded to a spectator (6 starts); it broke up (1 start); a spectator broke up (1 start); two spectators came within bonding distance (1 start). Another learned potential relaxed the lowest again. DFT relaxed 4 of the proposed structures.", "reaction": "CH4(g) + H2O(g) → CHOH* + 2 H2(g)", "its_energy_eV": {"covered": {"rev-vdW-DF2": 1.9, "r²SCAN+rVV10": 1.95, "optB88-vdW": 1.83, "RPBE": 2.99, "range": "1.16 eV, 54% of their mean size (0.12 eV without RPBE)", "signs": "agree"}, "clean": {"rev-vdW-DF2": 0.93, "r²SCAN+rVV10": 0.97, "optB88-vdW": 0.92, "RPBE": 1.55}}, "rise_from_the_clean_face_eV": {"rev-vdW-DF2": 0.97, "r²SCAN+rVV10": 0.98, "optB88-vdW": 0.91, "RPBE": 1.44, "range": "0.53 eV, 49% of their mean size (0.07 eV without RPBE)", "signs": "agree"}, "in_rev-vdW-DF2": {"bonded": "C to 2 Ir", "bonded_on_the_clean_face": "C to 1 Ir", "bonds_to_the_slab_Å": {"C1–Ir(s)": [2.01, 2.21]}, "own_bonds_Å": {"C1–H2": 1.09, "C1–O3": 1.37, "O3–H4": 1.0}, "bader_charge_e": -0.15, "bader_charges_e": {"C1": 0.33, "H2": 0.07, "O3": -1.07, "H4": 0.52}, "work_function_eV": {"the_layer_alone": 3.4, "with_it": 3.33}, "wavenumbers_cm-1": "160 220 320 398 465 606 879 1064 1195 1376 3027 3148", "to_the_nearest_spectators_Å": ["O3–H(l) 2.03", "H2–O(l) 2.06", "H2–H(l) 2.11"], "structure_Å": "C1 0.00 0.00 1.67; H2 -0.72 0.52 2.31; O3 0.80 -0.76 2.49; H4 1.36 -1.34 1.91; Ir(s) -0.58 -0.75 -0.10; Ir(s) 0.79 1.53 0.28; H(l) 1.19 0.83 3.69; O(l) -2.20 1.92 2.03; H(l) -2.22 -0.66 3.20"}, "notes": ["Some of the clean face's values are from a cell of another width."], "run_times": ["a search for a fragment's layers with the learned potential PET-MAD (276 atoms): 7,503 s on 16 vCPUs (AMD EPYC).", "anneals by molecular dynamics, and relaxations with a learned potential, and not DFT (220 atoms): 168 s on one shared H100.", "relaxations with a learned potential, and not DFT, 2 runs (220 to 224 atoms): 5 s each on one shared H100.", "rev-vdW-DF2 relaxation of a slab in our DFT code, 9 runs (220 to 224 atoms): 433 to 1,745 s each on 16 vCPUs (AMD EPYC, Intel Xeon).", "a run of our DFT code that needed more memory (220 atoms): 724 s on 32 vCPUs (AMD EPYC).", "rev-vdW-DF2 single point on a slab in our DFT code, with a search for lower electronic states (220 atoms): 925 s on 60 vCPUs (Intel Xeon).", "a search for a fragment's poses with the learned potential PET-MAD (154 atoms): 372 s on 16 vCPUs (Intel Xeon).", "a search for a fragment's poses among spectators with the learned potential PET-MAD (224 atoms): 1,652 s on 16 vCPUs (AMD EPYC).", "rev-vdW-DF2 single point on a slab in our DFT code, with a search for lower electronic states, 4 runs (220 to 224 atoms): 791 to 3,268 s each on 32 vCPUs (AMD EPYC, Intel Xeon).", "r²SCAN+rVV10 single point on a slab in our DFT code, with a search for lower electronic states, 3 runs (220 to 224 atoms): 532 to 2,088 s each on 32 vCPUs (AMD EPYC, Intel Xeon).", "optB88-vdW single point on a slab in our DFT code, with a search for lower electronic states, 3 runs (220 to 224 atoms): 125 to 193 s each on 32 vCPUs (AMD EPYC, Intel Xeon).", "RPBE single point on a slab in our DFT code, with a search for lower electronic states, 3 runs (220 to 224 atoms): 110 to 231 s each on 32 vCPUs (AMD EPYC).", "rev-vdW-DF2 single point on a slab in our DFT code, with a search for lower electronic states, 2 runs (220 atoms): 176 to 418 s each on 16 vCPUs (AMD EPYC, Intel Xeon).", "rev-vdW-DF2 force constants of an adsorbate by finite differences in our DFT code (224 atoms): 1,535 s on 16 vCPUs (AMD EPYC)."]}